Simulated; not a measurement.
{"material": "amorphous SiO₂/largely crystalline HfO₂ with an oxide layer of 75% Sn and 25% W", "family": "dipole layers between amorphous silica and largely crystalline hafnia", "design": {"dopant": "Sn", "codopant": "W", "share": 25}, "added_cations_1e14_per_cm2": {"Sn": 5.44, "W": 1.81}, "method": "Learned potentials made this structure. NEP89 quenched the two films, and PET-MAD relaxed them, and then, with every mass set to 25 u, melted the middle of the stack at 5000 K, held it at 3200 K for 4.5 ps, cooled it to 1400 K in 9 ps and then to 100 K, and relaxed it. r²SCAN at 500 eV (PAW, Γ point, dipole correction) then relaxed it for up to 12 steps, towards 0.12 eV/Å. Atoms tagged 0 stayed where the potentials put them, and those tagged 2 moved as one body. The undoped stacks' and crystalline oxides' values were calculated beforehand in the DFT code, with the same PAW files. A threshold shift is the vacuum step of a blank, which is the same stack with a layer of HfO₂, less this stack's.", "check_against_measurements": "This method missed its check: for six elements, differences between mean shifts were 0.32 V off, where 0.25 was allowed and predicting no change gives 0.44. That supports a large change's direction, and not its size. The other quantities are unchecked. No measured shift was compared for Sn. No measured shift was compared for W.", "limits": "There is no silicon channel, gate metal or fixed charge, and the layer was put at the interface by hand. The potentials have no explicit long-range electrostatics. PET-MAD's energies favour large dipoles more than r²SCAN's do, so it probably exaggerates differences between layers. The slab's free faces can set its gap. The melt's height is fixed by an assumed volume for each oxide, which the added thickness mostly repeats.", "note": "This is one small glass. Its step scatters from glass to glass by 0.6 to 1.2 V, depending on the layer, so only the mean of many is a prediction. A state's shares are as the DFT code divides it among the atoms, and another division would give other shares.", "zero_of_the_shifts": "The blank only adds HfO₂ to HfO₂, which should shift nothing, yet its vacuum step lies 0.26 ± 0.05 V from that of the stack with no layer, for an unknown cause. So the zero of these shifts is unsure by about that much, and those from the blank were mostly more negative than the measured ones. This layer's mean shift is negative from the blank and positive from the stack with no layer, so the calculation doesn't show which way it moves a threshold.", "threshold_shift_of_all_cells_V": {"mean": -0.111, "standard_error": 0.076, "cells": 116, "mean_from_the_stack_with_no_layer": 0.153}, "r2SCAN": {"vacuum_step_hafnia_less_silica_eV": -1.09, "slab_gap_eV": 2.208, "highest_filled_state_shares": {"O": 0.95, "Si": 0.0, "Hf": 0.03, "Sn": 0.02, "W": 0.0}, "lowest_empty_state_shares": {"O": 0.47, "Si": 0.01, "Hf": 0.03, "Sn": 0.24, "W": 0.26}, "threshold_shift_V": -0.527, "largest_force_left_eV_per_angstrom": 0.92, "dopants": {"Sn": {"effective_coordination_number": 4.62, "oxygen_bond_angstrom": 2.0, "share_of_its_oxygens_on_Si": 0.32, "share_of_its_oxygens_on_Hf": 0.48}, "W": {"effective_coordination_number": 3.94, "oxygen_bond_angstrom": 1.782, "share_of_its_oxygens_on_Si": 0.25, "share_of_its_oxygens_on_Hf": 0.12}}, "Si_O_Si_bridges": 42, "oxygens_on_one_Si": 12, "O_O_bonds": 0}, "structure_from_the_learned_potentials": {"cell_angstrom": [10.5, 10.5, 30.0], "elements": "O O O O Si O Si O O O O O Si O O Si Si Si O Si Si O O O Si O Si O O Si O O O Si O O O O O Si Si O O Si O O O O O Si Si O O O O O O Si Si O Si O O O Si Si O O Si O O Si O O Hf Hf O O O O O O O O O Hf Hf O Hf O Hf Hf Hf Hf O O Hf O Hf O O O O O O O O Hf Hf O Hf Hf Hf O O O Hf O O O O O O Hf O Hf O O O O O O Hf Hf O O O Hf O O O O Hf Hf O O O O O Sn Sn Sn O W O O O O O O Sn W Sn O O O Sn O O O", "tags": "10110000110111101011100100001110110111110001000101110100000011100101001011211212112221121211122221221211121222221122222121121111121221211112221211111111111111111111111111", "positions_angstrom": [[4.291, 7.418, 11.088], [8.443, 6.073, 7.981], [6.465, 4.548, 12.316], [5.171, 9.767, 11.967], [9.724, 2.888, 8.463], [2.887, 0.908, 8.167], [4.263, 3.494, 7.135], [10.034, 6.24, 5.971], [0.775, 8.952, 10.336], [9.358, 8.301, 12.024], [4.219, 4.968, 6.468], [10.239, 6.601, 10.212], [3.329, 1.914, 9.456], [5.391, 5.42, 9.917], [2.133, 5.756, 14.396], [7.697, 0.242, 5.992], [2.42, 4.056, 11.299], [8.454, 5.959, 6.348], [6.965, 1.169, 11.374], [1.95, 5.553, 16.029], [5.168, 9.043, 15.192], [3.634, 6.554, 8.33], [2.22, 6.694, 6.165], [1.173, 4.496, 12.291], [1.938, 1.7, 7.081], [7.77, 4.581, 5.758], [6.352, 8.117, 6.252], [4.83, 7.526, 6.108], [7.982, 5.631, 10.505], [5.715, 0.244, 10.825], [6.985, 3.356, 10.014], [3.028, 2.708, 6.379], [8.9, 8.862, 9.186], [9.168, 5.713, 9.407], [8.655, 2.882, 7.275], [9.12, 1.877, 9.626], [4.886, 5.055, 14.916], [1.301, 4.059, 16.154], [2.216, 2.62, 10.468], [7.95, 2.254, 10.665], [7.491, 9.409, 8.635], [9.236, 10.458, 5.549], [0.541, 7.594, 8.066], [0.156, 7.749, 11.283], [6.641, 9.567, 5.52], [3.904, 3.24, 8.727], [10.012, 4.357, 9.097], [6.444, 9.82, 9.76], [6.643, 8.289, 7.835], [3.995, 6.246, 9.917], [6.621, 4.794, 10.728], [9.137, 8.59, 14.808], [7.672, 0.173, 7.626], [1.252, 7.141, 12.302], [0.144, 10.117, 7.834], [0.609, 8.67, 5.665], [5.844, 3.1, 6.964], [0.024, 8.908, 8.914], [0.727, 7.261, 6.466], [7.322, 1.73, 5.44], [0.982, 5.841, 13.257], [3.794, 3.812, 12.077], [2.713, 5.355, 10.356], [1.306, 0.767, 5.909], [0.179, 10.134, 6.203], [5.229, 8.152, 12.246], [0.671, 2.4, 7.882], [9.963, 6.097, 13.93], [3.73, 6.478, 6.732], [7.495, 7.1, 5.706], [4.491, 1.135, 10.275], [7.357, 3.101, 6.347], [7.447, 5.273, 20.705], [2.641, 3.381, 18.868], [7.376, 6.96, 24.132], [1.199, 3.456, 20.309], [10.201, 6.989, 18.916], [8.524, 1.71, 24.56], [4.539, 7.123, 19.052], [8.85, 3.462, 22.747], [7.511, 1.662, 20.723], [10.208, 8.709, 20.942], [3.274, 5.207, 24.557], [0.876, 3.458, 22.554], [0.837, 8.71, 24.512], [1.123, 10.445, 20.415], [8.944, 1.598, 19.247], [8.526, 8.708, 24.56], [6.442, 3.449, 20.449], [6.125, 3.462, 22.547], [9.489, 6.971, 16.24], [3.759, 1.69, 19.237], [0.972, 6.901, 20.467], [7.377, 3.46, 24.133], [3.28, 8.714, 24.556], [6.084, 8.712, 24.501], [4.716, 8.712, 23.026], [9.023, 1.496, 16.912], [9.968, 8.711, 23.038], [3.279, 1.711, 24.556], [7.69, 7.01, 18.877], [3.596, 3.46, 22.739], [2.229, 5.423, 20.116], [2.165, 8.525, 20.381], [7.572, 6.541, 15.2], [3.6, 6.961, 22.747], [0.901, 6.754, 16.376], [4.716, 1.712, 23.026], [7.379, 10.459, 24.133], [0.835, 1.712, 24.514], [9.967, 1.712, 23.039], [2.129, 3.459, 24.137], [6.386, 10.459, 20.449], [9.164, 5.091, 17.096], [8.849, 6.964, 22.741], [6.079, 5.211, 24.504], [2.129, 6.96, 24.137], [6.126, 6.959, 22.545], [0.878, 6.963, 22.553], [4.958, 5.182, 20.797], [3.599, 10.463, 22.74], [10.454, 3.128, 18.689], [3.895, 2.265, 14.258], [2.134, 10.46, 24.138], [6.624, 2.584, 14.198], [6.216, 6.942, 20.375], [5.071, 10.451, 18.889], [10.234, 1.756, 20.875], [4.971, 1.632, 20.927], [0.832, 5.215, 24.505], [2.24, 1.697, 20.662], [8.522, 5.213, 24.556], [4.713, 5.21, 23.028], [3.98, 5.002, 18.827], [6.083, 1.713, 24.5], [4.964, 8.786, 20.941], [10.208, 5.105, 20.795], [8.808, 5.305, 19.197], [10.244, 10.427, 19.027], [8.852, 10.46, 22.747], [0.878, 10.46, 22.557], [6.127, 10.46, 22.547], [8.909, 8.74, 19.301], [9.963, 5.214, 23.032], [6.53, 9.943, 15.26], [7.432, 8.684, 20.706], [5.112, 3.238, 18.996], [3.23, 5.647, 17.0], [3.839, 10.02, 15.354], [3.795, 8.922, 19.266], [8.414, 10.166, 15.957], [5.051, 3.796, 13.517], [3.868, 1.803, 17.07], [3.215, 1.242, 15.559], [1.481, 1.294, 15.596], [2.54, 10.456, 18.836], [5.871, 5.276, 17.889], [7.749, 10.446, 18.851], [4.829, 8.169, 13.84], [8.994, 8.71, 17.212], [10.107, 3.29, 16.706], [8.328, 2.405, 13.748], [5.814, 6.155, 16.2], [7.966, 3.433, 19.013], [5.15, 7.997, 16.414], [9.303, 3.434, 14.778], [8.317, 7.388, 13.413], [6.714, 7.511, 12.248], [8.779, 0.765, 14.183], [8.78, 2.778, 12.014]]}, "structure_after_r2SCAN": {"cell_angstrom": [10.5, 10.5, 30.0], "elements": "O O O O Si O Si O O O O O Si O O Si Si Si O Si Si O O O Si O Si O O Si O O O Si O O O O O Si Si O O Si O O O O O Si Si O O O O O O Si Si O Si O O O Si Si O O Si O O Si O O Hf Hf O O O O O O O O O Hf Hf O Hf O Hf Hf Hf Hf O O Hf O Hf O O O O O O O O Hf Hf O Hf Hf Hf O O O Hf O O O O O O Hf O Hf O O O O O O Hf Hf O O O Hf O O O O Hf Hf O O O O O Sn Sn Sn O W O O O O O O Sn W Sn O O O Sn O O O", "tags": "10110000110111101011100100001110110111110001000101110100000011100101001011211212112221121211122221221211121222221122222121121111121221211112221211111111111111111111111111", "positions_angstrom": [[4.129, 7.383, 10.981], [8.443, 6.073, 7.981], [6.334, 4.021, 12.338], [5.175, 9.657, 11.925], [9.724, 2.888, 8.463], [2.887, 0.908, 8.167], [4.263, 3.494, 7.135], [10.034, 6.24, 5.971], [0.665, 8.926, 10.393], [9.142, 8.343, 12.078], [4.219, 4.968, 6.468], [10.008, 6.646, 10.223], [3.329, 1.898, 9.442], [5.234, 5.255, 10.084], [1.43, 5.356, 14.292], [7.697, 0.242, 5.992], [2.204, 4.023, 11.129], [8.454, 5.959, 6.348], [6.941, 1.146, 11.427], [1.044, 5.177, 15.867], [4.66, 8.908, 15.038], [3.634, 6.554, 8.33], [2.22, 6.694, 6.165], [0.863, 4.364, 11.968], [1.938, 1.7, 7.081], [7.77, 4.581, 5.758], [6.352, 8.117, 6.252], [4.83, 7.526, 6.108], [7.834, 5.452, 10.498], [5.683, 0.214, 10.846], [6.923, 3.202, 9.916], [3.028, 2.708, 6.379], [8.894, 8.874, 9.17], [9.053, 5.646, 9.435], [8.655, 2.882, 7.275], [9.15, 1.846, 9.621], [4.583, 5.039, 14.779], [0.287, 3.722, 15.984], [2.141, 2.549, 10.373], [7.965, 2.208, 10.64], [7.491, 9.409, 8.635], [9.236, 10.458, 5.549], [0.541, 7.594, 8.066], [-0.069, 7.768, 11.322], [6.641, 9.567, 5.52], [3.904, 3.24, 8.727], [10.012, 4.357, 9.097], [6.447, 9.885, 9.737], [6.643, 8.289, 7.835], [3.883, 6.156, 9.899], [6.502, 4.56, 10.769], [8.747, 8.438, 14.887], [7.672, 0.173, 7.626], [0.959, 7.02, 12.325], [0.144, 10.117, 7.834], [0.609, 8.67, 5.665], [5.844, 3.1, 6.964], [0.024, 8.908, 8.914], [0.727, 7.261, 6.466], [7.322, 1.73, 5.44], [0.496, 5.6, 12.998], [3.548, 3.938, 11.99], [2.522, 5.318, 10.192], [1.306, 0.767, 5.909], [0.179, 10.134, 6.203], [5.03, 8.041, 12.189], [0.671, 2.4, 7.882], [9.398, 5.733, 13.346], [3.73, 6.478, 6.732], [7.495, 7.1, 5.706], [4.46, 1.133, 10.329], [7.357, 3.101, 6.347], [6.408, 5.126, 20.648], [1.626, 3.215, 18.819], [6.331, 6.786, 24.078], [0.199, 3.307, 20.257], [9.255, 6.883, 18.77], [7.479, 1.536, 24.506], [3.506, 6.959, 18.935], [7.805, 3.288, 22.693], [6.483, 1.534, 20.712], [9.165, 8.519, 20.88], [2.229, 5.033, 24.503], [-0.169, 3.284, 22.5], [-0.208, 8.536, 24.458], [0.116, 10.286, 20.386], [7.939, 1.472, 19.245], [7.48, 8.534, 24.506], [5.381, 3.286, 20.393], [5.08, 3.288, 22.493], [8.712, 6.915, 16.565], [2.727, 1.515, 19.151], [-0.043, 6.743, 20.423], [6.331, 3.286, 24.079], [2.235, 8.54, 24.502], [5.039, 8.538, 24.447], [3.671, 8.538, 22.973], [8.218, 1.346, 16.85], [8.923, 8.537, 22.984], [2.234, 1.537, 24.502], [6.755, 6.878, 18.775], [2.55, 3.286, 22.685], [1.204, 5.285, 20.014], [1.147, 8.359, 20.359], [7.094, 6.514, 15.294], [2.555, 6.787, 22.693], [0.029, 6.404, 16.203], [3.67, 1.538, 22.972], [6.334, 10.285, 24.079], [-0.21, 1.538, 24.461], [8.922, 1.537, 22.985], [1.084, 3.285, 24.083], [5.348, 10.318, 20.415], [8.171, 4.963, 17.136], [7.803, 6.79, 22.688], [5.034, 5.037, 24.45], [1.084, 6.786, 24.084], [5.081, 6.785, 22.491], [-0.167, 6.789, 22.499], [3.926, 5.008, 20.727], [2.554, 10.289, 22.686], [9.418, 3.057, 18.667], [3.146, 2.334, 14.252], [1.089, 10.286, 24.084], [5.82, 2.114, 13.913], [5.184, 6.768, 20.288], [4.052, 10.271, 18.85], [9.214, 1.618, 20.84], [3.935, 1.483, 20.857], [-0.214, 5.041, 24.451], [1.212, 1.531, 20.592], [7.477, 5.039, 24.502], [3.668, 5.036, 22.975], [2.99, 4.817, 18.715], [5.038, 1.539, 24.446], [3.915, 8.593, 20.884], [9.186, 4.983, 20.747], [7.786, 5.104, 19.197], [9.241, 10.307, 19.018], [7.807, 10.286, 22.693], [-0.167, 10.285, 22.504], [5.082, 10.286, 22.493], [7.866, 8.649, 19.268], [8.918, 5.04, 22.978], [6.036, 9.765, 15.052], [6.368, 8.505, 20.639], [4.101, 3.052, 18.888], [2.3, 5.218, 16.861], [3.382, 9.951, 15.109], [2.771, 8.749, 19.21], [7.869, 10.081, 15.753], [4.569, 3.613, 13.545], [2.802, 1.516, 16.996], [2.52, 1.051, 15.33], [0.843, 0.879, 15.105], [1.512, 10.268, 18.805], [4.977, 5.168, 17.91], [6.742, 10.339, 18.892], [4.391, 8.043, 13.676], [8.074, 8.752, 17.205], [9.047, 3.211, 16.664], [7.58, 2.333, 13.488], [5.301, 6.072, 16.255], [6.919, 3.271, 18.968], [4.571, 7.896, 16.285], [8.143, 3.401, 14.775], [8.105, 7.253, 13.381], [6.456, 7.27, 12.297], [8.204, 0.782, 14.077], [8.664, 2.76, 12.023]]}, "run_times": ["melt and quench of 2 cells with the learned potential PET-MAD, 64 runs (170 atoms): 2,104 to 5,144 s each on 4 vCPUs (AMD EPYC, Intel Xeon).", "r²SCAN relaxation, 128 runs (170 atoms): 124 to 938 s each on 16 vCPUs (AMD EPYC, Intel Xeon).", "HSE06 single point, 3 runs (170 atoms): 432 to 1,078 s each on 16 vCPUs (AMD EPYC, Intel Xeon)."]}